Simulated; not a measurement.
{"series": "recombinative desorption, as the strain changes (reaction: Cl* + H* → HCl(g); crystal: Si₀.₂₅Ge₀.₇₅; face: (001)-2×1; cover of the other sites: H; at the two atoms of one dimer (Si–Cl and Si–H))", "what_changes": "the strain", "about": "These values are gathered from the members' own records, and the series may have further members that aren't given here. A pair of members is compared in the methods that have both. The methods disagree on it if two put it in opposite orders, each by more than any stated margin, and it's otherwise too close to tell if one is within that margin. Signs are counted likewise. A percentage is null where the mean size is within the margin. Agreement between methods doesn't show that they're right.", "quantities": [{"quantity": "the largest rise on the whole way from the reactants to the products, any desorption included, in eV", "methods_and_checks": ["Plane-wave PAW DFT on slabs in the DFT code, with no zero-point terms. A learned potential proposed the structures, r²SCAN+rVV10 converged them, and any other method is a single point on those. This sort of step missed our check against measurements. Against 6 measured barriers to the desorption of H₂ from Si, Ge and diamond, and of HCl and HBr from Ge, with zero-point terms added and the lowest of our mechanisms for each, r²SCAN+rVV10 was off by 0.33 eV on average (15% of their mean size), and too high in 4. On the same structures the error was 0.34 eV (15%) in HSE06-D3(BJ), 0.43 eV (19%) in rev-vdW-DF2, 0.49 eV (21%) in RPBE. Of 8 differences over 0.3 eV between those cases, r²SCAN+rVV10 had the right sign in 8, and was off by 0.63 eV (39%) on average. Most of the references rest on desorption peaks with an assumed prefactor, and are uncertain by about 15%. The largest misses, on diamond, are each for one mechanism. RPBE has no dispersion term, so can put a state that dispersion binds, as it does a large adsorbed molecule, far too high. The methods' agreement is therefore also counted without it. A value “on a cluster” is a hybrid's on the slab, corrected to the named method on a cluster that is cut from it, and so isn't independent of that hybrid's."], "members": [{"member": "that of growth on Si", "note": "No saddle was found.", "r²SCAN+rVV10": 3.03, "HSE06-D3(BJ)": 2.98, "rev-vdW-DF2": 2.69, "RPBE": 2.38, "ωB97M-V on a cluster": 3.09}, {"member": "none", "r²SCAN+rVV10": 3.01, "HSE06-D3(BJ)": 2.96, "rev-vdW-DF2": 2.7, "RPBE": 2.42, "ωB97M-V on a cluster": 3.09}], "agreement": {"margin": 0.03, "all methods but RPBE and ωB97M-V on a cluster": {"on_each_member's_sign": {"agree": 2, "disagree": 0}, "on_each_pair's_order": {"agree": 0, "disagree": 0, "too_close_to_tell": 1}}, "all methods": {"on_each_member's_sign": {"agree": 2, "disagree": 0}, "on_each_pair's_order": {"agree": 0, "disagree": 0, "too_close_to_tell": 1}}, "HSE06-D3(BJ) against r²SCAN+rVV10": {"on_each_member's_sign": {"agree": 2, "disagree": 0}, "on_each_pair's_order": {"agree": 0, "disagree": 0, "too_close_to_tell": 1}, "mean_difference": -0.05, "mean_absolute_difference_as_percent_of_the_mean_size": 1.7, "mean_absolute_difference_in_changes_between_members_as_percent_of_their_mean_size": null}, "rev-vdW-DF2 against r²SCAN+rVV10": {"on_each_member's_sign": {"agree": 2, "disagree": 0}, "on_each_pair's_order": {"agree": 0, "disagree": 0, "too_close_to_tell": 1}, "mean_difference": -0.325, "mean_absolute_difference_as_percent_of_the_mean_size": 10.8, "mean_absolute_difference_in_changes_between_members_as_percent_of_their_mean_size": null}, "RPBE against r²SCAN+rVV10": {"on_each_member's_sign": {"agree": 2, "disagree": 0}, "on_each_pair's_order": {"agree": 0, "disagree": 0, "too_close_to_tell": 1}, "mean_difference": -0.62, "mean_absolute_difference_as_percent_of_the_mean_size": 20.5, "mean_absolute_difference_in_changes_between_members_as_percent_of_their_mean_size": null}, "ωB97M-V on a cluster against r²SCAN+rVV10": {"on_each_member's_sign": {"agree": 2, "disagree": 0}, "on_each_pair's_order": {"agree": 0, "disagree": 0, "too_close_to_tell": 1}, "mean_difference": 0.07, "mean_absolute_difference_as_percent_of_the_mean_size": 2.3, "mean_absolute_difference_in_changes_between_members_as_percent_of_their_mean_size": null}}}, {"quantity": "the reaction energy, in eV", "methods_and_checks": ["Plane-wave PAW DFT on slabs in the DFT code, with no zero-point terms. A learned potential proposed the structures, r²SCAN+rVV10 converged them, and any other method is a single point on those. This sort of step missed our check against measurements. Against 6 measured barriers to the desorption of H₂ from Si, Ge and diamond, and of HCl and HBr from Ge, with zero-point terms added and the lowest of our mechanisms for each, r²SCAN+rVV10 was off by 0.33 eV on average (15% of their mean size), and too high in 4. On the same structures the error was 0.34 eV (15%) in HSE06-D3(BJ), 0.43 eV (19%) in rev-vdW-DF2, 0.49 eV (21%) in RPBE. Of 8 differences over 0.3 eV between those cases, r²SCAN+rVV10 had the right sign in 8, and was off by 0.63 eV (39%) on average. Most of the references rest on desorption peaks with an assumed prefactor, and are uncertain by about 15%. The largest misses, on diamond, are each for one mechanism. RPBE has no dispersion term, so can put a state that dispersion binds, as it does a large adsorbed molecule, far too high. The methods' agreement is therefore also counted without it. A value “on a cluster” is a hybrid's on the slab, corrected to the named method on a cluster that is cut from it, and so isn't independent of that hybrid's."], "members": [{"member": "that of growth on Si", "r²SCAN+rVV10": 3.03, "HSE06-D3(BJ)": 2.98, "rev-vdW-DF2": 2.69, "RPBE": 2.38, "ωB97M-V on a cluster": 3.09}, {"member": "none", "r²SCAN+rVV10": 3.01, "HSE06-D3(BJ)": 2.96, "rev-vdW-DF2": 2.7, "RPBE": 2.42, "ωB97M-V on a cluster": 3.09}], "agreement": {"margin": 0.03, "all methods but RPBE and ωB97M-V on a cluster": {"on_each_member's_sign": {"agree": 2, "disagree": 0}, "on_each_pair's_order": {"agree": 0, "disagree": 0, "too_close_to_tell": 1}}, "all methods": {"on_each_member's_sign": {"agree": 2, "disagree": 0}, "on_each_pair's_order": {"agree": 0, "disagree": 0, "too_close_to_tell": 1}}, "HSE06-D3(BJ) against r²SCAN+rVV10": {"on_each_member's_sign": {"agree": 2, "disagree": 0}, "on_each_pair's_order": {"agree": 0, "disagree": 0, "too_close_to_tell": 1}, "mean_difference": -0.05, "mean_absolute_difference_as_percent_of_the_mean_size": 1.7, "mean_absolute_difference_in_changes_between_members_as_percent_of_their_mean_size": null}, "rev-vdW-DF2 against r²SCAN+rVV10": {"on_each_member's_sign": {"agree": 2, "disagree": 0}, "on_each_pair's_order": {"agree": 0, "disagree": 0, "too_close_to_tell": 1}, "mean_difference": -0.325, "mean_absolute_difference_as_percent_of_the_mean_size": 10.8, "mean_absolute_difference_in_changes_between_members_as_percent_of_their_mean_size": null}, "RPBE against r²SCAN+rVV10": {"on_each_member's_sign": {"agree": 2, "disagree": 0}, "on_each_pair's_order": {"agree": 0, "disagree": 0, "too_close_to_tell": 1}, "mean_difference": -0.62, "mean_absolute_difference_as_percent_of_the_mean_size": 20.5, "mean_absolute_difference_in_changes_between_members_as_percent_of_their_mean_size": null}, "ωB97M-V on a cluster against r²SCAN+rVV10": {"on_each_member's_sign": {"agree": 2, "disagree": 0}, "on_each_pair's_order": {"agree": 0, "disagree": 0, "too_close_to_tell": 1}, "mean_difference": 0.07, "mean_absolute_difference_as_percent_of_the_mean_size": 2.3, "mean_absolute_difference_in_changes_between_members_as_percent_of_their_mean_size": null}}}]}